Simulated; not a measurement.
{"formula": "ZnSeO3", "space_group": "Pnma", "property": "Seebeck coefficient against doping and temperature", "of": {"carriers": "holes"}, "method": {"name": "Boltzmann equation at a constant relaxation time, on r²SCAN's bands with spin–orbit coupling", "program": "The DFT code and BoltzTraP2 26.3.1", "known_error": "In our only tests with gaps over 1 eV in r²SCAN, on three oxides and TiCoSb, whose gaps reach 2.2 eV, it fell short of all 14 measured coefficients, typically by a third."}, "notes": ["BoltzTraP2 interpolated the bands from 244 k-points that symmetry leaves distinct, and misses further points near the edges by about 1 meV.", "Each mass is that of one parabolic band with as many holes and the same conductivity or Seebeck coefficient.", "The values without an axis are for grains of all orientations side by side.", "While one sign of carrier conducts, the coefficient depends on how the relaxation time changes with energy, and not on its length. The second set of values has scattering in proportion to the density of states, which in doped crystals missed measurements by more, nearly always falling short, and sometimes had the wrong sign.", "Doping only moves the Fermi level in the static crystal's bands, which is crude at 10²¹ per cm³. Phonon drag and polarons are left out, and whether the crystal can be so doped or so heated isn't calculated.", "The remaining notes are on the crystal's structure and ground state.", "A real form can lie above another if it is made at high pressure or temperature. DFT can also misrank two forms, as r²SCAN puts rutile above anatase, and hcp Co above bcc.", "The gap in r²SCAN is typically 20 to 30% too narrow, by our tests."], "caution": "Some of these results are doubtful; see the notes after them.", "structure": {"cell": {"a": 5.929, "b": 7.661, "c": 5.046}, "sites": [["Zn", "4a", 0, 0, 0], ["Se", "4c", 0.0271, 0.25, 0.484], ["O", "4c", 0.0743, 0.25, 0.8203], ["O", "8d", 0.1878, 0.0777, 0.3679]], "relaxed_in": "r²SCAN", "starting_structure": "a calculated one from the Materials Project"}, "values": {"net_doping_per_cm3": [1e+18, 1e+19, 1e+20, 1e+21], "seebeck_coefficient_microvolt_per_K": {"300 K": [678, 480, 286, 125], "600 K": [786, 588, 391, 206], "900 K": [837, 639, 441, 247]}, "seebeck_coefficient_with_scattering_by_density_of_states_microvolt_per_K": {"300 K": [608, 410, 217, 60], "600 K": [711, 513, 317, 138], "900 K": [775, 577, 380, 192]}, "seebeck_coefficient_by_axis_microvolt_per_K": {"a": {"300 K": [688, 491, 298, 144], "600 K": [806, 608, 410, 223], "900 K": [849, 651, 453, 257]}, "b": {"300 K": [672, 474, 280, 113], "600 K": [774, 576, 379, 194], "900 K": [832, 634, 436, 244]}, "c": {"300 K": [679, 481, 288, 128], "600 K": [786, 588, 391, 205], "900 K": [832, 634, 436, 241]}}, "conductivity_over_relaxation_time_1e18_per_ohm_m_s": {"300 K": [0.01, 0.1, 1.0, 8.8], "600 K": [0.0082, 0.082, 0.81, 7.5], "900 K": [0.0068, 0.068, 0.68, 6.5]}, "conductivity_over_relaxation_time_by_axis_1e18_per_ohm_m_s": {"a": {"300 K": [0.0074, 0.074, 0.73, 6.8], "600 K": [0.0068, 0.068, 0.67, 6.6], "900 K": [0.0061, 0.061, 0.61, 5.9]}, "b": {"300 K": [0.015, 0.14, 1.4, 12], "600 K": [0.011, 0.11, 1.0, 9.3], "900 K": [0.0084, 0.084, 0.84, 7.9]}, "c": {"300 K": [0.009, 0.09, 0.89, 7.8], "600 K": [0.0072, 0.072, 0.72, 6.7], "900 K": [0.006, 0.06, 0.59, 5.7]}}, "fermi_level_below_the_valence_band_top_eV": {"300 K": [-0.14, -0.08, -0.02, 0.07], "600 K": [-0.34, -0.22, -0.1, 0.03], "900 K": [-0.57, -0.4, -0.22, -0.03]}, "conductivity_mass_in_electron_masses": {"300 K": [2.7, 2.7, 2.8, 3.2], "600 K": [3.4, 3.4, 3.5, 3.7], "900 K": [4.1, 4.1, 4.1, 4.3]}, "seebeck_mass_in_electron_masses": {"300 K": [4.2, 4.2, 4.2, 4.8], "600 K": [4.8, 4.8, 4.9, 5.0], "900 K": [4.8, 4.8, 4.8, 4.8]}, "highest_power_factor_over_relaxation_time_1e10_W_per_m_K2_s": {"300 K": 14, "600 K": 32, "900 K": 40}, "doping_at_that_power_factor_per_cm3": {"300 K": 1e+21, "600 K": 1e+21, "900 K": 1e+21}, "seebeck_coefficient_at_that_power_factor_microvolt_per_K": {"300 K": 125, "600 K": 206, "900 K": 247}, "gap_of_these_bands_eV": 4.19}, "ground_state": {"method": "r²SCAN", "program": "dft", "energy_above_hull_meV_per_atom": 44, "magnetic_order": "none"}, "notes_on_the_results": {"notes": ["The bands have a gap of 4.19 eV, against a gap of 4.19 eV without spin–orbit coupling.", "Within 0.3 eV of their top, the valence bands have maxima at the zone-boundary point k = (0, 0.5, 0) (one valley, shared by 2 bands), at the zone-boundary point k = (0.5, 0, 0.5) (one valley, 0.19 eV lower), at the zone-boundary point k = (0.5, 0.5, 0.5) (one valley, shared by 2 bands, 0.25 eV lower) and at the zone-boundary point k = (0.5, 0.5, 0) (one valley, 0.28 eV lower). Here k is in the reciprocal axes of the conventional cell. Valleys with a barrier of under 15 meV between them count as one.", "The highest power factor is sought among the dopings of 10¹⁷ to 10²¹ per cm³ that give the coefficient the carriers' own sign, and leave the Fermi level within 0.5 eV of the gap. At 300, 600 and 900 K it is still rising at one of those limits.", "The remaining notes are on the crystal's structure and ground state.", "The crystal lies 44 meV per atom above another structure of this formula, a measured one (COD 9017370) in space group Pbca."]}, "run_times": {"this_property": ["r²SCAN+SOC single point with band energies, 3 runs (20 atoms, 54 k-points): from 18 s (bands at 42 k-points) to 77 s (bands at 194 k-points) on 16 vCPUs (AMD EPYC), summing to 2.0 min.", "BoltzTraP2, band interpolation and Boltzmann transport (20 atoms, 16 bands, 244 irreducible k-points): 5 s on 4 vCPUs (Intel Xeon).", "BoltzTraP2, band interpolation and search for valleys (20 atoms, 16 bands, 244 irreducible k-points): 3 s on 4 vCPUs (Intel Xeon).", "Together these used 33 vCPU-minutes."]}}